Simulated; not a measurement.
{"formula": "ZnSnSbAs", "space_group": "Cc", "property": "a calculation that gave no result", "of": {"calculation": "band gap's change with temperature"}, "method": {"name": "the non-adiabatic theory of Allen, Heine and Cardona, with r²SCAN's electrons and harmonic phonons from displaced atoms in a supercell", "program": "dft"}, "notes": ["The remaining notes are on the crystal's structure and ground state.", "The ground state's two gaps alone don't show whether spin–orbit coupling has inverted the bands.", "With spin–orbit coupling a gap in r²SCAN+rVV10 is usually too narrow, unless the bands are inverted, so it needn't be nearer the real one than the gap without."], "caution": "The crystal's structure or ground state is in some doubt; see the notes after the results.", "structure": {"cell": {"a": 8.575, "b": 8.574, "c": 7.418, "beta": 125.18}, "sites": [["Zn", "4a", 0, 0.1393, 0], ["Sn", "4a", 0.025, 0.3851, 0.5], ["Sb", "4a", 0.1249, 0.1114, 0.7507], ["As", "4a", 0.1498, 0.3632, 0.2494]], "relaxed_in": "r²SCAN+rVV10", "starting_structure": "a calculated one from the Open Quantum Materials Database"}, "ground_state": {"method": "r²SCAN+rVV10", "program": "dft", "energy_above_hull_meV_per_atom": 12, "magnetic_order": "none"}, "notes_on_the_results": {"notes": ["The long polar waves need the crystal's Born charges, which couldn't be had. In r²SCAN the least direct gap is under our limit of 0.3 eV, below which the response to a field may not be converged.", "The remaining notes are on the crystal's structure and ground state.", "In r²SCAN+rVV10, a gap as narrow as this crystal's is often half the real one, or less."]}, "run_times": {"this_calculation": ["r²SCAN single point (8 atoms, 180 k-points): 29 s on 4 vCPUs (AMD EPYC).", "r²SCAN DFPT permittivity and Born charges with their ground state (8 atoms, 180 k-points, 891-point k-mesh for the density and further k-points of its own for the field's response): 3.6 min on 16 vCPUs (AMD EPYC).", "The learned potential PET-OMAD, relaxation, and quasi-harmonic phonons in supercells (8-atom unit cell): 1.9 min on 4 vCPUs (AMD EPYC).", "r²SCAN+rVV10 single point, 7 runs (8 atoms, 180 k-points): 21 to 30 s each on 4 vCPUs (AMD EPYC), summing to 3.0 min.", "r²SCAN+rVV10 single point with band energies, 7 runs (8 atoms, 5×5×5 k-mesh, bands at 194 k-points): 13 to 19 s each on 16 vCPUs (AMD EPYC), summing to 1.7 min.", "The learned potential PET-MAD, relaxation, and quasi-harmonic phonons in supercells (8-atom unit cell): 2.7 min on 4 vCPUs (AMD EPYC).", "Together these used 2.0 vCPU-hours."]}}